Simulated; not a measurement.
{"formula": "Ba3Pd2Ag", "space_group": "R-3c", "property": "optical response and colour of a metal", "method": {"name": "r²SCAN", "program": "dft", "known_error": "In our tests on 21 metals, its reflectance near 633 nm missed the measured one by 4 percentage points in the median, but by 19 to 28 in copper, TiN and AuAl₂, and in an earlier test by 38 in VN."}, "notes": ["The spectrum is that of independent particles, without local fields or spin–orbit coupling. The free electrons' damping isn't calculated, but taken as 0.1 eV. The transitions between bands are smeared by 0.1 eV, and their lifetimes, which would smooth peaks and dips, are left out.", "A reflectance is a flat surface's at normal incidence, and the colour is that of its mirror reflection in daylight. They and ε are means over polarisations. The film is free-standing and has that mean ε, and the sunlight is AM1.5G. The sphere is far smaller than the wavelength, and a value for a range is a mean over photon energy. The dip is the lowest clear local minimum from 390 to 750 nm, and its place is only rough.", "The lowest plasmon is taken as the first energy at which ε₁ rises through zero with an ε₂ under 2, or under 5 if that zero is sharp. The strongest peak of energy loss can lie far higher."], "structure": {"cell": {"a": 9.119, "c": 16.433}, "sites": [["Ba", "18e", 0.3213, 0, 0.25], ["Pd", "12c", 0, 0, 0.1662], ["Ag", "6b", 0, 0, 0]], "relaxed_in": "r²SCAN", "starting_structure": "a calculated one from the Alexandria database"}, "values": {"unscreened_plasma_energy_of_free_electrons_eV": 3.21, "least_unscreened_plasma_energy_over_polarisations_eV": 2.22, "polarisation_of_plasmon_and_onset": "along c", "lowest_plasmon_eV": 7.2, "interband_onset_eV": null, "reflectance_percent": {"450 nm": 33, "550 nm": 38, "633 nm": 42, "650 nm": 45}, "permittivity_at_633_nm": {"ε1": -1.3, "ε2": 8.2}, "dip_in_reflectance": {"wavelength_nm": 440, "reflectance_percent": 33}, "interband_ε2": {"0.5 eV": 17, "0.75 eV": 18, "1 eV": 21, "1.25 eV": 13, "1.5 eV": 13, "2 eV": 7.7, "3 eV": 7.6, "5 eV": 3.1}, "plasmonic_quality_−ε1/ε2_at_633_nm": 0.16, "colour_CIELAB": {"L*": 68, "a*": 1, "b*": 6, "C*": 6}, "sunlight_absorbed_by_an_opaque_piece_percent": 54, "daylight_through_a_10_nm_film_percent": 49, "width_of_hyperbolic_range_eV": 0.0, "absorption_of_a_small_sphere_in_water_um2_per_um3": {"400 to 700 nm": 25, "700 to 1350 nm": 8.6}, "mean_interband_ε2_from_800_to_2500_nm": 17}, "ground_state": {"method": "r²SCAN", "program": "dft", "energy_above_hull_meV_per_atom": 27, "magnetic_order": "none"}, "notes_on_the_results": {"notes": ["The free electrons' plasma energy is 3.21 eV (2.2 across c and 4.6 along c). The plasmon is given for light polarised along c, where the crystal conducts best. That polarisation's ε₁ first rises through zero at 3.42 eV, but with an ε₂ of 5.3 that is too damped to count as a plasmon. The lowest zero that is sharp, or has little loss, is the plasmon at 7.20 eV. By axis, the lowest plasmons are: 5.03 eV (a zero at 0.56 eV is too damped) across c and 7.20 eV (a zero at 3.42 eV is too damped) along c.", "Up to 8 eV, the mean ε₂ of the transitions between bands has local peaks of 21 at 1.0 eV, 8.8 at 3.7 eV and 4.0 at 5.5 eV. For light polarised along c, the ε₂ of the transitions between bands is already over 1 at 0.3 eV, the lowest energy that is looked at, so no onset is given. A clear window, in which it stays under 1 just above the plasmon, is looked for only where the plasmon lies under 5 eV.", "At 633 nm, by axis, ε is 0.36 + 7.4i across c and −4.7 + 9.7i along c. Depending on the polarisation, it reflects 36% across c and 54% along c, a contrast of 18 points.", "Between 0.5 and 5 eV, a small sphere of it in water absorbs with its most prominent peak at 4.84 eV, where its cross-section for each volume is 106 μm² per μm³ and ε is −1.5 + 2.8i for the polarisation that absorbs most. The sphere's plasmon needs ε₁ near −3.5 and a small ε₂.", "From 1.94 eV to 3.42 eV, ε₁ is negative for one polarisation and positive for another, and that is the widest of several such stretches. But to count as hyperbolic it has to be larger in size than ε₂ in both, and no such range is 0.05 eV wide. Within that stretch it comes nearest at 2.28 eV, where ε is 3.4 + 7.5i across c and −3.8 + 7.5i along c."]}, "run_times": {"this_property": ["r²SCAN single point with independent-particle optics (12 atoms, 175 k-points, 241 bands, k·p interpolation between the k-points): 1.9 min on 4 vCPUs (AMD EPYC)."]}}